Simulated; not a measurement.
{"formula": "Ga4SnS7", "space_group": "Pc", "property": "relaxed structure and ground state", "method": {"name": "r²SCAN+rVV10", "program": "dft", "spin_orbit_shift_from": {"band gap": "r²SCAN+rVV10+SOC", "formation energy": "r²SCAN+rVV10+SOC"}, "in_general": "The crystal is relaxed with density functional theory in a plane-wave PAW code, using r²SCAN+rVV10, with spin. That is r²SCAN, a meta-GGA functional, with the nonlocal rVV10 term for dispersion forces. DFT starts from a learned potential's guess (PET-MAD or PET-OMat) where that lies near the starting structure, and from the starting structure too where the guess goes far. A few collinear magnetic orders are tried wherever a moment survives, and the relaxation keeps the starting symmetry unless such an order lowers it. All this is at 0 K, for perfectly ordered crystals, without zero-point energy, spin–orbit coupling or a Hubbard U."}, "values": {"volume_Å3_per_atom": 22.88, "density_g_per_cm3": 3.76, "formation_energy_eV_per_atom": -0.779, "cohesive_energy_eV_per_atom": 3.87, "band_gap_eV": 2.75, "least_direct_gap_eV": 3.0, "formation_energy_with_spin_orbit_eV_per_atom": -0.777, "band_gap_with_spin_orbit_eV": 2.74, "magnetic_order": "none"}, "structure": {"cell": {"a": 7.262, "b": 6.357, "c": 12.417, "beta": 106.63}, "sites": [["Ga", "2a", 0, 0.0622, 0], ["Ga", "2a", 0.2509, 0.4236, 0.5093], ["Ga", "2a", 0.374, 0.2478, 0.2441], ["Ga", "2a", 0.5067, 0.0746, 0.0029], ["Sn", "2a", 0.8512, 0.3769, 0.1988], ["S", "2a", 0.0925, 0.0659, 0.193], ["S", "2a", 0.2164, 0.2444, 0.9284], ["S", "2a", 0.3673, 0.4152, 0.695], ["S", "2a", 0.4826, 0.2643, 0.4394], ["S", "2a", 0.6088, 0.0624, 0.1954], ["S", "2a", 0.7324, 0.264, 0.955], ["S", "2a", 0.9612, 0.2718, 0.4362]], "relaxed_in": "r²SCAN+rVV10", "starting_structure": "a measured one from the Crystallography Open Database", "before_relaxation": {"space_group": "Pc", "cell": {"a": 7.269, "b": 6.361, "c": 12.408, "beta": 106.56}, "sites": [["Ga", "2a", 0, 0.0627, 0], ["Ga", "2a", 0.2514, 0.4225, 0.5097], ["Ga", "2a", 0.3738, 0.2488, 0.2437], ["Ga", "2a", 0.5075, 0.0757, 0.0021], ["Sn", "2a", 0.8498, 0.3801, 0.1976], ["S", "2a", 0.0915, 0.0692, 0.1931], ["S", "2a", 0.2169, 0.2449, 0.9285], ["S", "2a", 0.368, 0.4135, 0.6951], ["S", "2a", 0.4828, 0.2634, 0.4391], ["S", "2a", 0.6094, 0.0647, 0.1948], ["S", "2a", 0.7327, 0.2652, 0.9536], ["S", "2a", 0.9613, 0.2716, 0.4375]]}}, "measured": ["Measured at an unlisted temperature: a = 7.269 Å, b = 6.361 Å, c = 12.408 Å and β = 106.56° (Luo et al., Chemistry of Materials, 2014; COD 4001920). The relaxed volume is 0.1% smaller. In the measured cell, the relaxed fractional coordinates put every atom within 0.03 Å of its measured place."], "notes_on_the_results": {"notes": ["Relaxed Ga₄SnS₇: space group Pc, 24 atoms in the primitive cell, 22.88 Å³ per atom, 3.76 g/cm³", "Neighbours: Ga1, Ga2, Ga3 and Ga4 have 4 S at 2.22 to 2.33 Å [GaS₄ tetrahedron, angles 103 to 118°]. Sn has 4 S (2 at 2.66, 1 at 2.90 and 1 at 2.99 Å) [SnS₄, all to one side, with angles of 78 to 153°]. S1, S5 and S7 have 2 Ga at 2.26 to 2.30 Å (102 to 106° apart) and 1 Sn at 2.66 to 2.90 Å. S2 and S4 have 3 Ga at 2.28 to 2.33 Å. S3 has 2 Ga at 2.22 Å (104° apart). S6 has 2 Ga at 2.25 and 2.26 Å (106° apart) and 1 Sn at 2.99 Å. The shortest Ga–Ga distance is 3.49 Å and Ga–Sn 3.52 Å.", "Formation energy: −0.779 eV per atom, from α-Ga (space group Cmce), grey Sn (space group Fd-3m) and orthorhombic S₈ (space group Fddd).", "Magnetism: no moments survive from a start with parallel spins.", "Band gap (r²SCAN+rVV10): 2.75 eV, indirect, from the zone-boundary point k = (0.5, 0, 0) to Γ. The least direct gap is 3.00 eV, at Γ. Here k is in the reciprocal axes of the conventional cell.", "Band gap in r²SCAN+rVV10, with spin–orbit coupling: 2.74 eV, against 2.75 eV without it. With it the least direct gap is 2.99 eV.", "In r²SCAN+rVV10 the coupling raises the formation energy by 0.002 eV per atom, to −0.777."]}, "run_times": {"this_calculation": ["The learned potential PET-MAD, first guess at the structure, which DFT may not use (24 atoms): 11 s on 4 vCPUs (AMD EPYC).", "r²SCAN+rVV10 single point, 2 runs (24 atoms): 11 s (24 k-points, spin-polarised) and 13 s (72 k-points) on 16 vCPUs (AMD EPYC).", "r²SCAN+rVV10 single point (24 atoms, 12 k-points): 10 s on 4 vCPUs (AMD EPYC).", "r²SCAN+rVV10 relaxation (24 atoms, 24 k-points, 6 steps): 17 s on 16 vCPUs (AMD EPYC).", "r²SCAN+rVV10 single point with band energies, 2 runs (24 atoms, 24 k-points): 27 s (bands at 31 k-points) and 35 s (bands at 70 k-points) on 16 vCPUs (Intel Xeon).", "r²SCAN+rVV10+SOC single point with band energies (24 atoms, 12 k-points, bands at 12 k-points): 21 s on 16 vCPUs (AMD EPYC).", "Together these used 34 vCPU-minutes."]}}